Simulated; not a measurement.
{"formula": "Sr2CaPt", "space_group": "Pnma", "property": "Bader charges", "method": {"name": "r²SCAN, with Bader's analysis of the density", "program": "our DFT code", "known_error": "In our tests on over 100 crystals, our DFT code's and VASP's mean charges of an element differed by 0.01 e in the median, and by about 0.3 e at most, in perchlorates, where our DFT code's match a calculation with all the electrons."}, "notes": ["A Bader charge is not an oxidation state: in a salt it's usually smaller, and in an alloy it also counts how the atoms share the space.", "Our own script averages the atoms' charges, and gives any maximum of the density on a bond between two like atoms of a non-metal or metalloid to those atoms.", "Electrons between the atoms, as in an electride, count as an atom's unless the density has a maximum there.", "The values leave out spin–orbit coupling."], "values": {"mean_charges_e": {"Sr": 1.08, "Ca": 0.68, "Pt": -2.84}, "mean_basin_volumes_Å3": {"Sr": 26.9, "Ca": 30.6, "Pt": 57.3}}, "structure": {"cell": {"a": 7.917, "b": 10.157, "c": 7.045}, "sites": [["Sr", "8d", 0.1673, 0.0702, 0.1748], ["Ca", "4c", 0.0535, 0.25, 0.6657], ["Pt", "4c", 0.3736, 0.25, 0.476]], "relaxed_in": "r²SCAN", "starting_structure": "a calculated one from the Alexandria database"}, "ground_state": {"method": "r²SCAN", "program": "our DFT code", "energy_above_hull_meV_per_atom": 33, "magnetic_order": "none"}, "run_times": {"this_property": ["Our DFT code, r²SCAN single point with Bader charges (16 atoms, 160 k-points): 22 s on 16 vCPUs (AMD EPYC)."]}}